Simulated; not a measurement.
{"formula": "InTe", "space_group": "P6_3/mmc", "property": "effective masses", "method": {"name": "r²SCAN+rVV10 without spin–orbit coupling or phonons, as the bare bands' conductivity masses, averaged over each edge's carriers at 300 K", "program": "The DFT code and BoltzTraP2 26.3.1", "known_error": "In our tests against HSE06 with spin–orbit coupling, r²SCAN's mean masses were 8% off for the electrons of 12 semiconductors and 13% off for the holes of nine, which were mostly too light."}, "notes": ["A carrier's mass is the harmonic mean over directions.", "The distance to the next band is the least at one k-point, among the states within 0.1 eV of the edge.", "Spin–orbit coupling on its heavy atoms can change the masses markedly.", "The remaining notes are on the crystal's structure and ground state.", "Without spin–orbit coupling, a narrow gap in r²SCAN+rVV10 of a compound of Sb, Te, Hg or Tl can be too wide as well as too narrow.", "With spin–orbit coupling a gap in r²SCAN+rVV10 is usually too narrow, so it needn't be nearer the real one than the gap without."], "values": {"electron_mass_mₑ": 0.28, "electron_masses_by_direction_mₑ": {"in the ab plane": 0.3, "along c": 0.25}, "electron_density_of_states_mass_mₑ": 0.62, "effective_density_of_conduction_states_at_300_K_per_cm3": 1.2e+19, "conduction_bottom_at": "M", "distance_to_the_next_conduction_band_eV": 0.48, "hole_mass_mₑ": 0.26, "hole_masses_by_direction_mₑ": {"in the ab plane": 1.1, "along c": 0.1}, "hole_density_of_states_mass_mₑ": 0.48, "effective_density_of_valence_states_at_300_K_per_cm3": 8.4e+18, "valence_top_at": "Γ", "distance_to_the_next_valence_band_eV": 0.87}, "measured": ["Measured on InTe (tetragonal, I4/mcm): electron mass 0.09 m_e.", "Measured on InTe (tetragonal, I4/mcm): hole mass 0.26 m_e.", "Measured on InTe (I4/mcm): hole mass 0.2 m_e (in the basal plane, ARPES).", "Measured on InTe (I4/mcm): hole mass 2 m_e (along c, ARPES)."], "structure": {"cell": {"a": 4.307, "c": 17.887}, "sites": [["In", "4f", "1/3", "2/3", 0.1723], ["Te", "4f", "1/3", "2/3", 0.595]], "relaxed_in": "r²SCAN+rVV10", "starting_structure": "a calculated one from the Alexandria database"}, "ground_state": {"method": "r²SCAN+rVV10", "program": "dft", "energy_above_hull_meV_per_atom": 0, "magnetic_order": "none"}, "run_times": {"this_property": ["r²SCAN+rVV10 single point with band energies (8 atoms, 98 k-points, bands at 28 k-points): 16 s on 4 vCPUs (AMD EPYC).", "r²SCAN+rVV10 single point with band energies, 5 runs (8 atoms, 98 k-points): from 9 s (bands at 84 k-points) to 15 s (bands at 320 k-points) on 16 vCPUs (AMD EPYC), summing to 58 s.", "BoltzTraP2, band interpolation and Boltzmann transport (8 atoms, 3 bands, 326 irreducible k-points): 31 s on 4 vCPUs (AMD EPYC).", "Together these used 19 vCPU-minutes."]}}